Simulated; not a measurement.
{"formula": "CrVS4", "space_group": "C2", "property": "orbital make-up of the electronic states", "method": {"name": "r²SCAN+rVV10, with Löwdin's projections of the states", "program": "our DFT code", "known_error": "In our tests on 61 crystals, our DFT code and VASP agreed within 0.05 eV on a centre and 1 point on a share nine times in ten, but another choice of orbitals often changes a share by 10 to 60% of itself, and typically moves a centre by 0.1 eV, or by 0.3 for an early metal's d and 0.7 for a metal's p."}, "notes": ["Our DFT code projects the states on free atoms' orbitals, made orthogonal by Löwdin's method, and our own script averages over energy, so counts and shares are approximate.", "A shell's centre is the mean energy of the middle 80% of its filled states, over all its element's atoms, and its marks are the means around their 10% and 90% points. Its count includes its share of the bonds, so a formally empty shell has one too.", "Energies are from the valence-band top, and states are counted down to −17 eV. A shell may have gaps between its marks, so its centre is a mean and needn't be a level. Weight in a distant band can pull a mark far out, and the centre too.", "The shares of the highest filled and the lowest empty state are means over any states that are degenerate with them. Those within 0.3 eV can differ, since a flatter band nearby can outweigh that state.", "The rest of the states lies in shells that aren't named, such as most elements' outer s, or in no orbital, as between the atoms. Most metals' empty p shells aren't projected on, so their neighbours' counts and shares take in part of that weight.", "The remaining notes are on the crystal's structure and ground state.", "r²SCAN+rVV10 can choose the wrong magnetic order, or give one to a crystal that really has none."], "caution": "The crystal's structure or ground state is in some doubt; see the notes after the results.", "values": {"filled_shells": {"Cr 3d": {"electrons_per_atom": 4.8, "centre_eV": -2.48, "lower_mark_eV": -6.1, "upper_mark_eV": -0.7}, "V 3d": {"electrons_per_atom": 3.7, "centre_eV": -3.18, "lower_mark_eV": null, "upper_mark_eV": -1.0}, "S 3p": {"electrons_per_atom": 4.5, "centre_eV": -3.17, "lower_mark_eV": -5.1, "upper_mark_eV": -1.1}}, "shares_within_0.3_eV_of_the_valence_band_top_percent": {"S 3p": 61, "Cr 3d": 26, "V 3d": 10, "the rest": 3}, "shares_within_0.3_eV_of_the_conduction_band_bottom_percent": {"V 3d": 61, "S 3p": 23, "Cr 3d": 12, "the rest": 4}, "shares_of_the_highest_filled_state_percent": {"S 3p": 88, "Cr 3d": 6, "V 3d": 5, "the rest": 1}, "shares_of_the_lowest_empty_state_percent": {"V 3d": 69, "Cr 3d": 15, "S 3p": 12, "the rest": 3}, "other_spins_edge_below_the_valence_band_top_eV": 0.16, "other_spins_edge_above_the_conduction_band_bottom_eV": 0.04, "top_and_bottom_have_opposite_spins": false}, "structure": {"cell": {"a": 11.877, "b": 3.343, "c": 5.675, "beta": 99.74}, "sites": [["Cr", "2a", 0, 0, 0], ["V", "2b", 0, 0.3909, 0.5], ["S", "4c", 0.1152, 0.4951, 0.8668], ["S", "4c", 0.1217, 0.9711, 0.3765]], "relaxed_in": "r²SCAN+rVV10", "starting_structure": "a calculated one from the Alexandria database"}, "ground_state": {"method": "r²SCAN+rVV10", "program": "our DFT code", "energy_above_hull_meV_per_atom": 70, "magnetic_order": "ferromagnetic", "kind_of_order_is_decided_in_this_method": false}, "notes_on_the_results": {"notes": ["Part of V 3d lies far down, among the s bands, which pull its lower mark down to −7.0 eV, so that isn't given as a value.", "The remaining notes are on the crystal's structure and ground state.", "The crystal's relaxation began in space group C2/m with 6 atoms in the primitive cell, and didn't keep that symmetry.", "The magnetic order is undecided, since an order that lay near or below parallel spins in rougher runs has no final run on this structure.", "Calculated moments can open a gap as narrow as this crystal's in one that is really a metal, as r²SCAN's do in TaSe₂, though a real gap may also be wider."]}, "run_times": {"this_property": ["Our DFT code, r²SCAN+rVV10 single point with density of states (12 atoms, 150 k-points, 900-point k-mesh for the density of states, spin-polarised): 3.1 min on 16 vCPUs (AMD EPYC)."]}}